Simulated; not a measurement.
{"series": "Responses to fields and strains: AlN with 6 Ga on cation sites and 6 X on cation sites, in a cell of 48 formula units, stress-free", "what_changes": "the element X", "about": "These values are gathered from the members' own records, and the series may have further members that aren't given here. A pair of members is compared in the methods that have both. The methods disagree on it if two put it in opposite orders, each by more than any stated margin, and it's otherwise too close to tell if one is within that margin. Signs are counted likewise. A percentage is null where the mean size is within the margin. Agreement between methods doesn't show that they're right.", "quantities": [{"quantity": "the wurtzite phase's static permittivity along c", "methods_and_checks": ["DFT, for one domain at 0 K, from structures that the learned potential PET-MAD proposed. Each functional has its own relaxations. Against measurements, the static permittivity of stress-free cells in r²SCAN+rVV10 had errors of −35 to +15% (9 values) in AlN and its alloys."], "members": [{"member": "Y", "r²SCAN+rVV10": 10.86, "r²SCAN": 10.9, "PBEsol": 11.56, "LDA": 11.27, "HSE06": 10.8}, {"member": "La", "r²SCAN+rVV10": 12.73, "r²SCAN": 12.74, "PBEsol": 13.61, "LDA": 13.36, "HSE06": 12.42}, {"member": "Lu", "r²SCAN+rVV10": 10.3, "r²SCAN": 10.33, "PBEsol": 10.96, "LDA": 10.66, "HSE06": 10.29}, {"member": "Gd", "r²SCAN+rVV10": 10.93, "r²SCAN": 10.97, "PBEsol": 11.62, "LDA": 11.33, "HSE06": 10.86}], "agreement": {"margin": 0.05, "all methods": {"on_each_member's_sign": {"agree": 4, "disagree": 0}, "on_each_pair's_order": {"agree": 6, "disagree": 0}}, "r²SCAN against r²SCAN+rVV10": {"on_each_member's_sign": {"agree": 4, "disagree": 0}, "on_each_pair's_order": {"agree": 6, "disagree": 0}, "mean_difference": 0.03, "mean_absolute_difference_as_percent_of_the_mean_size": 0.3, "mean_absolute_difference_in_changes_between_members_as_percent_of_their_mean_size": 1.4}, "PBEsol against r²SCAN+rVV10": {"on_each_member's_sign": {"agree": 4, "disagree": 0}, "on_each_pair's_order": {"agree": 6, "disagree": 0}, "mean_difference": 0.732, "mean_absolute_difference_as_percent_of_the_mean_size": 6.5, "mean_absolute_difference_in_changes_between_members_as_percent_of_their_mean_size": 9.1}, "LDA against r²SCAN+rVV10": {"on_each_member's_sign": {"agree": 4, "disagree": 0}, "on_each_pair's_order": {"agree": 6, "disagree": 0}, "mean_difference": 0.45, "mean_absolute_difference_as_percent_of_the_mean_size": 4.0, "mean_absolute_difference_in_changes_between_members_as_percent_of_their_mean_size": 11.1}, "HSE06 against r²SCAN+rVV10": {"on_each_member's_sign": {"agree": 4, "disagree": 0}, "on_each_pair's_order": {"agree": 6, "disagree": 0}, "mean_difference": -0.113, "mean_absolute_difference_as_percent_of_the_mean_size": 1.0, "mean_absolute_difference_in_changes_between_members_as_percent_of_their_mean_size": 12.4}}}, {"quantity": "the wurtzite phase's e33, in C/m²", "methods_and_checks": ["DFT, for one domain at 0 K, from structures that the learned potential PET-MAD proposed. Each functional has its own relaxations. Against measurements, the constants e of stress-free cells in r²SCAN+rVV10 had errors of −13 to +24% (14 values) in AlN and its alloys."], "members": [{"member": "Y", "r²SCAN+rVV10": 1.66, "r²SCAN": 1.6, "PBEsol": 1.72, "LDA": 1.79, "HSE06": 1.68}, {"member": "La", "r²SCAN+rVV10": 1.48, "r²SCAN": 1.41, "PBEsol": 1.56, "LDA": 1.64, "HSE06": 1.45}, {"member": "Lu", "r²SCAN+rVV10": 1.61, "r²SCAN": 1.55, "PBEsol": 1.65, "LDA": 1.71, "HSE06": 1.63}, {"member": "Gd", "r²SCAN+rVV10": 1.51, "r²SCAN": 1.46, "PBEsol": 1.58, "LDA": 1.64, "HSE06": 1.53}], "agreement": {"margin": 0.015, "all methods": {"on_each_member's_sign": {"agree": 4, "disagree": 0}, "on_each_pair's_order": {"agree": 5, "disagree": 0, "too_close_to_tell": 1}}, "r²SCAN against r²SCAN+rVV10": {"on_each_member's_sign": {"agree": 4, "disagree": 0}, "on_each_pair's_order": {"agree": 6, "disagree": 0}, "mean_difference": -0.06, "mean_absolute_difference_as_percent_of_the_mean_size": 3.8, "mean_absolute_difference_in_changes_between_members_as_percent_of_their_mean_size": 9.4}, "PBEsol against r²SCAN+rVV10": {"on_each_member's_sign": {"agree": 4, "disagree": 0}, "on_each_pair's_order": {"agree": 6, "disagree": 0}, "mean_difference": 0.0625, "mean_absolute_difference_as_percent_of_the_mean_size": 4.0, "mean_absolute_difference_in_changes_between_members_as_percent_of_their_mean_size": 20.3}, "LDA against r²SCAN+rVV10": {"on_each_member's_sign": {"agree": 4, "disagree": 0}, "on_each_pair's_order": {"agree": 5, "disagree": 0, "too_close_to_tell": 1}, "mean_difference": 0.13, "mean_absolute_difference_as_percent_of_the_mean_size": 8.3, "mean_absolute_difference_in_changes_between_members_as_percent_of_their_mean_size": 28.1}, "HSE06 against r²SCAN+rVV10": {"on_each_member's_sign": {"agree": 4, "disagree": 0}, "on_each_pair's_order": {"agree": 6, "disagree": 0}, "mean_difference": 0.0075, "mean_absolute_difference_as_percent_of_the_mean_size": 1.4, "mean_absolute_difference_in_changes_between_members_as_percent_of_their_mean_size": 23.4}}}, {"quantity": "the wurtzite phase's d33 with its plane clamped, in pm/V", "methods_and_checks": ["DFT, for one domain at 0 K, from structures that the learned potential PET-MAD proposed. Each functional has its own relaxations. Against measurements, the constants d of stress-free cells in r²SCAN+rVV10 had errors of −22 to +28% (9 values) in AlN and its alloys."], "members": [{"member": "Y", "r²SCAN+rVV10": 5.41, "r²SCAN": 5.24, "PBEsol": 6.09, "LDA": 6.05, "HSE06": 5.54}, {"member": "La", "r²SCAN+rVV10": 4.77, "r²SCAN": 4.57, "PBEsol": 5.45, "LDA": 5.47, "HSE06": 4.7}, {"member": "Lu", "r²SCAN+rVV10": 5.13, "r²SCAN": 4.95, "PBEsol": 5.68, "LDA": 5.64, "HSE06": 5.28}, {"member": "Gd", "r²SCAN+rVV10": 4.83, "r²SCAN": 4.67, "PBEsol": 5.44, "LDA": 5.39, "HSE06": 4.93}], "agreement": {"margin": 0.05, "all methods": {"on_each_member's_sign": {"agree": 4, "disagree": 0}, "on_each_pair's_order": {"agree": 5, "disagree": 1}}, "r²SCAN against r²SCAN+rVV10": {"on_each_member's_sign": {"agree": 4, "disagree": 0}, "on_each_pair's_order": {"agree": 6, "disagree": 0}, "mean_difference": -0.177, "mean_absolute_difference_as_percent_of_the_mean_size": 3.5, "mean_absolute_difference_in_changes_between_members_as_percent_of_their_mean_size": 5.9}, "PBEsol against r²SCAN+rVV10": {"on_each_member's_sign": {"agree": 4, "disagree": 0}, "on_each_pair's_order": {"agree": 5, "disagree": 0, "too_close_to_tell": 1}, "mean_difference": 0.63, "mean_absolute_difference_as_percent_of_the_mean_size": 12.5, "mean_absolute_difference_in_changes_between_members_as_percent_of_their_mean_size": 20.7}, "LDA against r²SCAN+rVV10": {"on_each_member's_sign": {"agree": 4, "disagree": 0}, "on_each_pair's_order": {"agree": 5, "disagree": 1}, "mean_difference": 0.602, "mean_absolute_difference_as_percent_of_the_mean_size": 12.0, "mean_absolute_difference_in_changes_between_members_as_percent_of_their_mean_size": 29.3}, "HSE06 against r²SCAN+rVV10": {"on_each_member's_sign": {"agree": 4, "disagree": 0}, "on_each_pair's_order": {"agree": 6, "disagree": 0}, "mean_difference": 0.0775, "mean_absolute_difference_as_percent_of_the_mean_size": 2.2, "mean_absolute_difference_in_changes_between_members_as_percent_of_their_mean_size": 31.1}}}, {"quantity": "the wurtzite phase's thickness coupling kt², in %", "methods_and_checks": ["DFT, for one domain at 0 K, from structures that the learned potential PET-MAD proposed. Each functional has its own relaxations. Against measurements, the coupling of stress-free cells in r²SCAN+rVV10 had errors of −4 to +94% (7 values) in AlN and its alloys."], "members": [{"member": "Y", "r²SCAN+rVV10": 8.5, "r²SCAN": 8.0, "PBEsol": 9.3, "LDA": 9.8, "HSE06": 8.9}, {"member": "La", "r²SCAN+rVV10": 5.9, "r²SCAN": 5.4, "PBEsol": 6.6, "LDA": 7.1, "HSE06": 5.8}, {"member": "Lu", "r²SCAN+rVV10": 8.3, "r²SCAN": 7.7, "PBEsol": 8.8, "LDA": 9.3, "HSE06": 8.6}, {"member": "Gd", "r²SCAN+rVV10": 7.0, "r²SCAN": 6.5, "PBEsol": 7.7, "LDA": 8.1, "HSE06": 7.3}], "agreement": {"margin": 0.15, "all methods": {"on_each_member's_sign": {"agree": 4, "disagree": 0}, "on_each_pair's_order": {"agree": 6, "disagree": 0}}, "r²SCAN against r²SCAN+rVV10": {"on_each_member's_sign": {"agree": 4, "disagree": 0}, "on_each_pair's_order": {"agree": 6, "disagree": 0}, "mean_difference": -0.525, "mean_absolute_difference_as_percent_of_the_mean_size": 7.1, "mean_absolute_difference_in_changes_between_members_as_percent_of_their_mean_size": 3.3}, "PBEsol against r²SCAN+rVV10": {"on_each_member's_sign": {"agree": 4, "disagree": 0}, "on_each_pair's_order": {"agree": 6, "disagree": 0}, "mean_difference": 0.675, "mean_absolute_difference_as_percent_of_the_mean_size": 9.1, "mean_absolute_difference_in_changes_between_members_as_percent_of_their_mean_size": 9.9}, "LDA against r²SCAN+rVV10": {"on_each_member's_sign": {"agree": 4, "disagree": 0}, "on_each_pair's_order": {"agree": 6, "disagree": 0}, "mean_difference": 1.15, "mean_absolute_difference_as_percent_of_the_mean_size": 15.5, "mean_absolute_difference_in_changes_between_members_as_percent_of_their_mean_size": 11.0}, "HSE06 against r²SCAN+rVV10": {"on_each_member's_sign": {"agree": 4, "disagree": 0}, "on_each_pair's_order": {"agree": 6, "disagree": 0}, "mean_difference": 0.225, "mean_absolute_difference_as_percent_of_the_mean_size": 3.7, "mean_absolute_difference_in_changes_between_members_as_percent_of_their_mean_size": 16.5}}}, {"quantity": "the wurtzite phase's C33, in GPa", "methods_and_checks": ["DFT, for one domain at 0 K, from structures that the learned potential PET-MAD proposed. Each functional has its own relaxations. Against measurements, the stiffness of stress-free cells in r²SCAN+rVV10 had errors of −16 to +14% (19 values) in AlN and its alloys."], "members": [{"member": "Y", "r²SCAN+rVV10": 306.0, "r²SCAN": 306.0, "PBEsol": 283.0, "LDA": 296.0, "HSE06": 303.0}, {"member": "La", "r²SCAN+rVV10": 309.0, "r²SCAN": 308.0, "PBEsol": 286.0, "LDA": 300.0, "HSE06": 308.0}, {"member": "Lu", "r²SCAN+rVV10": 313.0, "r²SCAN": 313.0, "PBEsol": 290.0, "LDA": 304.0, "HSE06": 309.0}, {"member": "Gd", "r²SCAN+rVV10": 313.0, "r²SCAN": 312.0, "PBEsol": 290.0, "LDA": 304.0, "HSE06": 310.0}], "agreement": {"margin": 1.5, "all methods": {"on_each_member's_sign": {"agree": 4, "disagree": 0}, "on_each_pair's_order": {"agree": 4, "disagree": 0, "too_close_to_tell": 2}}, "r²SCAN against r²SCAN+rVV10": {"on_each_member's_sign": {"agree": 4, "disagree": 0}, "on_each_pair's_order": {"agree": 5, "disagree": 0, "too_close_to_tell": 1}, "mean_difference": -0.5, "mean_absolute_difference_as_percent_of_the_mean_size": 0.2, "mean_absolute_difference_in_changes_between_members_as_percent_of_their_mean_size": 16.0}, "PBEsol against r²SCAN+rVV10": {"on_each_member's_sign": {"agree": 4, "disagree": 0}, "on_each_pair's_order": {"agree": 5, "disagree": 0, "too_close_to_tell": 1}, "mean_difference": -23.0, "mean_absolute_difference_as_percent_of_the_mean_size": 7.4, "mean_absolute_difference_in_changes_between_members_as_percent_of_their_mean_size": 0.0}, "LDA against r²SCAN+rVV10": {"on_each_member's_sign": {"agree": 4, "disagree": 0}, "on_each_pair's_order": {"agree": 5, "disagree": 0, "too_close_to_tell": 1}, "mean_difference": -9.25, "mean_absolute_difference_as_percent_of_the_mean_size": 3.0, "mean_absolute_difference_in_changes_between_members_as_percent_of_their_mean_size": 12.0}, "HSE06 against r²SCAN+rVV10": {"on_each_member's_sign": {"agree": 4, "disagree": 0}, "on_each_pair's_order": {"agree": 4, "disagree": 0, "too_close_to_tell": 2}, "mean_difference": -2.75, "mean_absolute_difference_as_percent_of_the_mean_size": 0.9, "mean_absolute_difference_in_changes_between_members_as_percent_of_their_mean_size": 36.0}}}]}